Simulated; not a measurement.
{"formula": "Sc4Bi3Te", "space_group": "Cmmm", "property": "electric field gradients and quadrupole couplings", "method": {"name": "r²SCAN+rVV10", "program": "dft", "known_error": "In our tests on 74 crystals, 83 quadrupole couplings of various elements lay typically 10% from the measured ones, and within 25% four times in five, though small ones can be far off."}, "notes": ["The gradients are for atoms at rest. Vzz is the tensor's principal value of largest size. A coupling is the size of eQVzz/h, for the isotope's tabulated quadrupole moment Q (Stone, IAEA, INDC(NDS)-0833, 2021, and for Bi arXiv:2503.19488). A site's number counts its element's sites in the structure's order. The gradients are calculated with harder PAW data than usual, which can change the gradients at elements other than Bi by about a tenth.", "Spin–orbit coupling is left out, which can move the gradients at and beside Bi and Te. In our tests it moved some heavy elements' by next to nothing, and Bi's in Bi₂Se₃ by over half."], "caution": "Some of these results are doubtful; see the notes after them.", "structure": {"cell": {"a": 8.417, "b": 11.905, "c": 4.209}, "sites": [["Sc", "4g", 0.2523, 0, 0], ["Sc", "4j", 0, 0.2509, 0.5], ["Bi", "2c", 0.5, 0, 0.5], ["Bi", "4e", 0.25, 0.25, 0], ["Te", "2d", 0, 0, 0.5]], "relaxed_in": "r²SCAN+rVV10", "starting_structure": "a calculated one from the Alexandria database"}, "values": {"sites": {"Sc1": {"Vzz_1e21_V_per_m2": -0.92, "asymmetry": 0.06, "isotope": "45Sc", "quadrupole_coupling_size_MHz": 4.9, "highest_NQR_line_MHz": 1.05}, "Sc2": {"Vzz_1e21_V_per_m2": 0.95, "asymmetry": 0.01, "isotope": "45Sc", "quadrupole_coupling_size_MHz": 5.07, "highest_NQR_line_MHz": 1.09}, "Bi1": {"Vzz_1e21_V_per_m2": 0.48, "asymmetry": 0.11, "Vzz_axis": "along a", "isotope": "209Bi", "quadrupole_coupling_size_MHz": 4.88, "highest_NQR_line_MHz": 0.813}, "Bi2": {"Vzz_1e21_V_per_m2": 1.03, "asymmetry": 0.35, "Vzz_axis": "at 28° to its shortest bond (to Sc)", "isotope": "209Bi", "quadrupole_coupling_size_MHz": 10.5, "highest_NQR_line_MHz": 1.74}, "Te": {"Vzz_1e21_V_per_m2": 1.09, "asymmetry": 0.54}}}, "ground_state": {"method": "r²SCAN+rVV10", "program": "dft", "energy_above_hull_meV_per_atom": 13, "magnetic_order": "none"}, "notes_on_the_results": {"notes": ["At Bi1, a coarser mesh of k-points changes the gradient by 9%.", "By Löwdin's projections, Bi1's p orbital along the axis of Vzz holds 1.36 electrons, and the two across it 1.35 each on average; Bi2's p orbital along the axis of Vzz holds 1.37 electrons, and the two across it 1.36 each on average. These counts move charge from anions to cations, so they compare only between sites with like neighbours, and to about 0.03 electron. In our tests an imbalance of under 0.2 electron followed the gradient poorly.", "At Sc1, Sc2 and Te, a coarser mesh of k-points may change the gradient by up to a quarter, or by 0.04 × 10²¹ V/m² where it is small."]}, "run_times": {"this_property": ["r²SCAN+rVV10 single point with electric field gradients, 2 runs (8 atoms, 800 eV cutoff): 26 s (864 k-points) and 49 s (2,000 k-points) on 16 vCPUs (AMD EPYC).", "r²SCAN+rVV10 single point (8 atoms, 432 k-points): 16 s on 16 vCPUs (AMD EPYC).", "Together these used 24 vCPU-minutes."]}}